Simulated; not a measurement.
{"formula": "La2CdO4", "space_group": "C2/m", "property": "band gap", "method": {"name": "HSE06, without phonons or spin–orbit coupling, but for the values that name the coupling", "program": "dft", "known_error": "In our tests on 31 oxides and halides of Zn, Cd, Ga, In, Ge, Sn or Sb, HSE06's gap was nearly always narrower than the measured one, by 0.55 eV on average."}, "structure": {"cell": {"a": 14.32, "b": 3.829, "c": 10.565, "beta": 121.81}, "sites": [["La", "4i", 0.1134, 0, 0.4552], ["La", "4i", 0.3428, 0, 0.1879], ["Cd", "4i", 0.352, 0, 0.7925], ["O", "4i", 0.0812, 0, 0.6532], ["O", "4i", 0.2548, 0, 0.3664], ["O", "4i", 0.295, 0, 0.9353], ["O", "4i", 0.4568, 0, 0.7125]], "relaxed_in": "r²SCAN", "starting_structure": "a calculated one, made by putting other elements into a structure from the Materials Project or the Crystallography Open Database and relaxing it with the learned potential PET-OMat"}, "values": {"band_gap_eV": 3.74, "gap_type": "direct", "valence_top_at": "Γ", "conduction_bottom_at": "Γ", "least_direct_gap_eV": 3.74, "band_gap_with_spin_orbit_eV": 3.74}, "ground_state": {"method": "r²SCAN", "program": "dft", "energy_above_hull_meV_per_atom": 41, "band_gap_eV": 2.75, "magnetic_order": "none"}, "notes_on_the_results": {"notes": ["Spin–orbit coupling doesn't change the gap in r²SCAN on this structure, and so is taken not to change HSE06's."]}, "run_times": {"this_property": ["HSE06 single point with band energies (14 atoms, 54 k-points, bands at 5 k-points): 57 s on 16 vCPUs (Intel Xeon).", "r²SCAN+SOC single point with band energies (14 atoms, 48 k-points, with a search for the band edges over many further k-points): 24 s on 16 vCPUs (Intel Xeon).", "Together these used 22 vCPU-minutes.", "Of these, the runs added for a study of the band edges with spin–orbit coupling (methods run: r²SCAN+SOC) used 6.4 vCPU-minutes.", "A calculation may also rest on runs that weren't added for it."]}}